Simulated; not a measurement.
{"formula": "La2RhIrP2O2", "space_group": "P-4m2", "property": "relaxed structure and formation energy", "method": {"name": "r²SCAN", "program": "dft", "known_error": "On compounds other than oxides and halides in our tests, it missed measured formation enthalpies by 0.06 eV per atom and volumes by 1.6% on average. Its competing phases and elements may have used any of our builds. Put on one zero, their energies agreed within 0.13 meV per atom in nine of ten, but about one magnetic run in fifty ended in another state."}, "notes": ["A learned potential took the relaxation's first steps, and DFT finished it. No distortion of lower symmetry was looked for, except any that an order of spins or orbitals brings, so the crystal may be unstable against one.", "The values with spin–orbit coupling rest on a further run, with no atom moved. All the others leave it out.", "The hull is built from a list of measured and predicted phases of these elements, in the same method. Most of those were relaxed by a learned potential and then loosely by DFT, which in a few left the potential's cell as it was.", "In our tests the cohesive energies of 22 transition metals missed by 0.4 eV per atom on average, and a compound carries its elements' errors in proportion.", "The states at the Fermi level are averaged over about 0.1 eV.", "A label such as O1 counts that element's sites, in the structure's order.", "Our list of phases has no other structure of this formula, so none was compared."], "structure": {"cell": {"a": 4.019, "c": 8.619}, "sites": [["La", "2g", 0, 0.5, 0.3554], ["Rh", "1a", 0, 0, 0], ["Ir", "1b", 0.5, 0.5, 0], ["P", "2g", 0, 0.5, 0.8565], ["O", "1c", 0.5, 0.5, 0.5], ["O", "1d", 0, 0, 0.5]], "relaxed_in": "r²SCAN", "before_relaxation": {"source": "a calculated one from the Open Quantum Materials Database", "space_group": "P-4m2", "cell": {"a": 4.033, "c": 8.563}, "sites": [["La", "2g", 0, 0.5, 0.3555], ["Rh", "1a", 0, 0, 0], ["Ir", "1b", 0.5, 0.5, 0], ["P", "2g", 0, 0.5, 0.854], ["O", "1c", 0.5, 0.5, 0.5], ["O", "1d", 0, 0, 0.5]]}}, "values": {"formation_energy_eV_per_atom": -2.226, "energy_above_hull_meV_per_atom": 0, "cohesive_energy_eV_per_atom": 6.34, "band_gap_eV": 0.0, "states_at_fermi_level_per_eV_per_atom": 0.46, "unenhanced_sommerfeld_coefficient_mJ_per_K2_per_mol_of_atoms": 1.09, "density_g_per_cm3": 7.95, "volume_Å3_per_atom": 17.4, "magnetic_order": "none", "list_of_orders": [{"order": "parallel spins", "energy_meV_per_magnetic_atom": -1.9}, {"order": "no moments", "energy_meV_per_magnetic_atom": 0}], "formation_energy_with_spin_orbit_eV_per_atom": -2.223, "band_gap_with_spin_orbit_eV": 0.0, "states_at_fermi_level_with_spin_orbit_per_eV_per_atom": 0.46, "dimensions_of_bonding": 3, "is_polar": false, "nearest_neighbours_Å": {"Ir–P": 2.36, "La–O": 2.36, "Rh–P": 2.36}, "neighbours": {"La": "4 O at 2.36 Å and 4 P at 3.38 Å", "Rh": "4 P at 2.36 Å and 4 Ir at 2.84 Å [RhP₄ tetrahedron, angles 106 to 117°]", "Ir": "4 P at 2.36 Å and 4 Rh at 2.84 Å [IrP₄ tetrahedron, angles 106 to 117°]", "P": "2 Rh at 2.36 Å, 2 Ir at 2.36 Å and 4 La at 3.38 Å", "O1": "4 La at 2.36 Å", "O2": "4 La at 2.36 Å"}, "shortest_distances_of_other_pairs_Å": {"La–Rh": 3.66, "La–Ir": 3.66, "La–La": 3.78}, "lowest_mixture_of_other_formulas": [{"formula": "LaIrPO", "space_group": "P4/nmm", "share_of_atoms": 0.5, "formation_energy_eV_per_atom": -2.183, "structure_is_from": "Alexandria"}, {"formula": "LaRhPO", "space_group": "P4/nmm", "share_of_atoms": 0.5, "formation_energy_eV_per_atom": -2.265, "structure_is_from": "Alexandria"}], "energy_above_that_mixture_meV_per_atom": -3}, "notes_on_the_results": {"notes": ["Through its 4 P and 4 O, La shares faces with 4 La, edges with 4 La, 2 Rh and 2 Ir, and corners with 4 La, 4 Rh and 4 Ir. Through its 4 P, Rh shares edges with 4 La and 4 Ir, and corners with 8 La and 4 Rh (Rh–P–Rh 117°). Through its 4 P, Ir shares edges with 4 La and 4 Rh, and corners with 8 La and 4 Ir (Ir–P–Ir 117°).", "The formation energy is relative to double hcp La, fcc Rh, fcc Ir, black P (measured enthalpies usually start from red P or else from white P, which lies higher) and O₂ molecules.", "This is the lowest state found from seven collinear starts. The list's distances and energies, per Rh or Ir atom, are from rougher runs with fewer k-points, on the structure relaxed from parallel spins. The differences below zero are too small for those runs to tell, and the lowest had no final run."]}, "run_times": {"relaxation_and_ground_state": ["The learned potential PET-MAD, first guess at the structure, which DFT may not use (8 atoms): 10 s on 4 vCPUs (Intel Xeon).", "r²SCAN single point, 10 runs: from 10 s (8 atoms, 294 k-points, light settings) to 48 s (16 atoms, 147 k-points, spin-polarised, light settings) on 4 vCPUs (AMD EPYC), summing to 3.6 min.", "r²SCAN single point, 2 runs (16 atoms, spin-polarised, light settings): 17 s (196 k-points) and 29 s (150 k-points) on 16 vCPUs (AMD EPYC).", "r²SCAN relaxation (8 atoms, 294 k-points, 6 steps): 23 s on 4 vCPUs (AMD EPYC).", "r²SCAN relaxation (8 atoms, 576 k-points, 5 steps): 13 s on 16 vCPUs (AMD EPYC).", "r²SCAN single point with band energies (8 atoms, 294 k-points, bands at 160 k-points): 31 s on 4 vCPUs (AMD EPYC).", "r²SCAN single point with density of states (8 atoms, 128 k-points, 1,024-point k-mesh for the density of states): 20 s on 4 vCPUs (AMD EPYC).", "r²SCAN+SOC single point with density of states (8 atoms, 128 k-points, 1,024-point k-mesh for the density of states): 25 s on 16 vCPUs (AMD EPYC).", "Together these used 43 vCPU-minutes."]}}